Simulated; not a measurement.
{"formula": "MgAg5", "space_group": "Amm2", "property": "electric field gradients and quadrupole couplings", "method": {"name": "r²SCAN", "program": "dft", "known_error": "In our tests on 74 crystals, 83 quadrupole couplings of various elements lay typically 10% from the measured ones, and within 25% four times in five, though small ones can be far off."}, "notes": ["The gradients are for atoms at rest. Vzz is the tensor's principal value of largest size. A coupling is the size of eQVzz/h, for the isotope's tabulated quadrupole moment Q (Stone, IAEA, INDC(NDS)-0833, 2021). A site's number counts its element's sites in the structure's order."], "caution": "Some of these results are doubtful; see the notes after them.", "values": {"sites": {"Mg": {"Vzz_1e21_V_per_m2": 0.06, "asymmetry": 0.79, "Vzz_axis": "along b (towards a neighbouring Mg)", "isotope": "25Mg", "quadrupole_coupling_size_MHz": 0.301, "highest_NQR_line_MHz": 0.083}, "Ag1": {"Vzz_1e21_V_per_m2": 2.94, "asymmetry": 0.22}, "Ag2": {"Vzz_1e21_V_per_m2": -1.92, "asymmetry": 0.32}, "Ag3": {"Vzz_1e21_V_per_m2": null}, "Ag4": {"Vzz_1e21_V_per_m2": -2.41, "asymmetry": 0.78}, "Ag5": {"Vzz_1e21_V_per_m2": -1.37, "asymmetry": 0.61}}}, "structure": {"cell": {"a": 4.712, "b": 2.985, "c": 14.919}, "sites": [["Mg", "2a", 0, 0, 0], ["Ag", "2a", 0, 0, 0.3336], ["Ag", "2a", 0, 0, 0.6661], ["Ag", "2b", 0.5, 0, 0.2181], ["Ag", "2b", 0.5, 0, 0.5522], ["Ag", "2b", 0.5, 0, 0.8852]], "relaxed_in": "r²SCAN", "starting_structure": "a calculated one from the Alexandria database"}, "ground_state": {"method": "r²SCAN", "program": "dft", "energy_above_hull_meV_per_atom": 28, "magnetic_order": "none"}, "notes_on_the_results": {"notes": ["In 10²¹ V/m², Vzz comes out as −0.35 (asymmetry 0.81) at Ag3. That isn't given as a value, since it changes much with the k-points.", "At Mg, a coarser mesh of k-points changes the gradient by 35%.", "At Ag1, Ag2, Ag4 and Ag5, a coarser mesh of k-points may change the gradient by up to a quarter, or by 0.04 × 10²¹ V/m² where it is small.", "Where the asymmetry is near 1, Vzz's sign and axis say little.", "The remaining notes are on the crystal's structure and ground state.", "Another structure of this formula, one from the Materials Project in space group P-62m, lies 21 meV per atom below the crystal."]}, "run_times": {"this_property": ["r²SCAN single point with electric field gradients (6 atoms, 3,840 k-points): 19 s on 16 vCPUs (AMD EPYC).", "r²SCAN single point with electric field gradients (6 atoms, 1,800 k-points): 96 s on 4 vCPUs (Intel Xeon).", "Together these used 11 vCPU-minutes."]}}